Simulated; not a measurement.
{"formula": "MnFe4Ir15", "space_group": "P4/mmm", "property": "magnetic ground state among collinear orders", "method": {"name": "r²SCAN", "program": "dft", "known_error": "On metals of V to Ni other than oxides and halides in our tests, it told rightly whether a magnet has a net moment or is an antiferromagnet in 82 of 96, made strong magnets' net moments 14% too large on average, and gave moments to 13 of 22 that have no magnetic order. Its competing phases and elements may have used any of our builds. Put on one zero, their energies agreed within 0.13 meV per atom in nine of ten, but about one magnetic run in fifty ended in another state."}, "notes": ["The moments are spins alone, and a site's is that within a sphere whose radius is about 0.4 of its atom's shortest bond.", "A label such as Fe1 counts that element's sites, in the structure's order.", "The values with spin–orbit coupling rest on a further run, with no atom moved and the spins started along c. All the others leave it out.", "r²SCAN puts the magnetic metals Cr, Fe and Co too low in energy beside many of their compounds, so one that has been made can seem unstable, most of all where that element is among its competing phases.", "Plain r²SCAN's moments in the antiferromagnetic metals that we tested were about right where the measured ones are large, but 1 to 2 μB too high where those are about 2 μB or less. Plain r²SCAN also gives moments, small or large, to many metals that have no magnetic order."], "caution": "Some of these results are doubtful; see the notes after them.", "values": {"magnetic_order": "antiferromagnetic", "kind_of_order_is_decided_in_this_method": true, "net_moment_μB_per_formula_unit": 0.0, "site_moments_μB": {"Mn": [3.39, -3.39], "Fe1": [3.23, -3.23], "Fe2": [3.22, -3.22], "Ir2": [0.05, -0.05, 0.0]}, "with_spin_orbit": {"sizes_of_spin_moments_μB": {"Mn": 3.39, "Fe": 3.21}}, "without_it_on_the_same_k_points": {"sizes_of_spin_moments_μB": {"Mn": 3.39, "Fe": 3.24}}, "list_of_orders": [{"order": "the ground state's order (spins opposed in none of the Fe1–Mn pairs at 3.81 Å, all of the Fe1–Fe2 pairs at 3.81 Å, half of the Mn–Mn pairs at 3.81 Å and 2/5 of the Fe2–Fe2 pairs at 3.81 Å)", "energy_meV_per_magnetic_atom": -90}, {"order": "spins opposed in all of the Fe1–Mn pairs at 3.81 Å, all of the Fe1–Fe2 pairs at 3.81 Å, none of the Mn–Mn pairs at 3.81 Å and 1/5 of the Fe2–Fe2 pairs at 3.81 Å", "energy_meV_per_magnetic_atom": -80}, {"order": "spins opposed in none of the Fe1–Mn pairs at 3.81 Å, all of the Fe1–Fe2 pairs at 3.81 Å, half of the Mn–Mn pairs at 3.81 Å and 3/5 of the Fe2–Fe2 pairs at 3.81 Å", "energy_meV_per_magnetic_atom": -80}, {"order": "Fe opposed to Mn (spins opposed in all of the Fe1–Mn pairs at 3.81 Å, none of the Fe1–Fe2 pairs at 3.81 Å, none of the Mn–Mn pairs at 3.81 Å and none of the Fe2–Fe2 pairs at 3.81 Å)", "energy_meV_per_magnetic_atom": -46}, {"order": "parallel spins", "energy_meV_per_magnetic_atom": 0}]}, "structure": {"cell": {"a": 3.807, "c": 19.062}, "sites": [["Mn", "1a", 0, 0, 0], ["Fe", "2g", 0, 0, 0.2003], ["Fe", "2g", 0, 0, 0.4], ["Ir", "1c", 0.5, 0.5, 0], ["Ir", "2e", 0, 0.5, 0.5], ["Ir", "2h", 0.5, 0.5, 0.2004], ["Ir", "2h", 0.5, 0.5, 0.4], ["Ir", "4i", 0, 0.5, 0.1004], ["Ir", "4i", 0, 0.5, 0.3001]], "relaxed_in": "r²SCAN", "starting_structure": "a calculated one from the Alexandria database"}, "ground_state": {"method": "r²SCAN", "program": "dft", "energy_above_hull_meV_per_atom": 26}, "notes_on_the_results": {"notes": ["By their coarse meshes of k-points, the list's energies can be several meV off.", "Spins are opposed in half of the Fe1–Fe1 pairs at 3.81 Å and in 2/5 of the Fe2–Fe2 pairs at 3.81 Å.", "This is the lowest state found from 29 collinear starts. The list's distances and energies, per Mn or Fe atom, are from rougher runs with fewer k-points, on the structure relaxed from parallel spins. With the two compared states relaxed and with the full k-points, this state lies 89 meV per Mn or Fe atom below parallel spins. The list leaves out further states, from −76 up."]}}